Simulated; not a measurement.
{"formula": "GaCrF4", "space_group": "C2/c", "property": "band gap", "method": {"name": "HSE06, without phonons or spin–orbit coupling", "program": "dft", "known_error": "In our tests on 44 magnetic insulators of 3d metals, HSE06 missed the measured gap, mostly an edge of absorption, by 0.7 eV on average, and was usually too wide."}, "notes": ["Excitations within a partly filled d shell can absorb light far below this gap.", "The remaining notes are on the crystal's structure and ground state.", "r²SCAN+U can choose the wrong magnetic order, or give one to a crystal that really has none."], "values": {"band_gap_eV": 2.65, "gap_type": "direct", "valence_top_at": "Γ", "conduction_bottom_at": "Γ", "least_direct_gap_eV": 2.65, "sizes_of_the_largest_moments_within_atomic_spheres_μB": {"Cr": 2.42}}, "structure": {"cell": {"a": 12.758, "b": 4.884, "c": 5.392, "beta": 106.61}, "sites": [["Ga", "4e", 0, 0.2454, 0.25], ["Cr", "4c", 0.25, 0.25, 0], ["F", "8f", 0.107, 0.1007, 0.9345], ["F", "8f", 0.2056, 0.446, 0.6756]], "relaxed_in": "r²SCAN+U (U = 1 eV on Cr)", "starting_structure": "a calculated one from the Alexandria database"}, "ground_state": {"method": "r²SCAN+U", "program": "dft", "energy_above_hull_meV_per_atom": 95, "band_gap_eV": 1.78, "magnetic_order": "antiferromagnetic"}, "run_times": {"this_property": ["HSE06 single point with band energies (12 atoms, 48 k-points, bands at 3 k-points, spin-polarised): 25 s on 16 vCPUs (AMD EPYC)."]}}